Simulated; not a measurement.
{"formula": "Cs3ClF6", "space_group": "Immm", "property": "band gap", "method": {"name": "HSE06, without phonons or spin–orbit coupling, but for the values that name the coupling", "program": "dft"}, "notes": ["HSE06's band edges were sought on its k-mesh, at points where the ground state's bands lie at or near their edges, and where its own levels pointed to a narrower gap. So a place that symmetry doesn't fix is usually taken from those bands, and is only rough.", "Coordinates of k are in the reciprocal axes of the conventional cell."], "values": {"band_gap_eV": 4.23, "gap_type": "indirect", "valence_top_at": "near k = (0.4, 0, 0)", "conduction_bottom_at": "zone-boundary point k = (0, 0, 1)", "least_direct_gap_eV": 4.27, "least_direct_gap_at": "zone-boundary point k = (0.5, 0, 0.5)", "band_gap_with_spin_orbit_eV": 4.22}, "structure": {"cell": {"a": 4.996, "b": 6.051, "c": 15.019}, "sites": [["Cs", "2a", 0, 0, 0], ["Cs", "4j", 0.5, 0, 0.2785], ["Cl", "2c", 0.5, 0.5, 0], ["F", "4i", 0, 0, 0.1886], ["F", "8l", 0, 0.2124, 0.4149]], "relaxed_in": "r²SCAN", "starting_structure": "a calculated one from the Alexandria database"}, "ground_state": {"method": "r²SCAN", "program": "dft", "energy_above_hull_meV_per_atom": 16, "band_gap_eV": 2.81, "magnetic_order": "none"}, "notes_on_the_results": {"notes": ["The gap with spin–orbit coupling is HSE06's, less the 0.01 eV that the coupling takes from the gap in r²SCAN on this structure.", "The remaining notes are on the crystal's structure and ground state.", "The crystal's relaxation began in space group P2_1/c with 20 atoms in the primitive cell, and ended within 0.03 Å of the higher symmetry of space group Immm."], "on_the_method": {"known_error": "In our tests on ten ionic halides to which it gave 4 to 6 eV, HSE06 was 1.1 to 2.6 eV narrower than the measured band gap."}}, "run_times": {"this_property": ["HSE06 single point with band energies (10 atoms, 48 k-points, bands at 4 k-points): 23 s on 16 vCPUs (Intel Xeon).", "r²SCAN+SOC single point with band energies (10 atoms, 48 k-points, with a search for the band edges over many further k-points): 6 s on 16 vCPUs (AMD EPYC).", "Together these used 7.7 vCPU-minutes.", "Of these, the runs added for a study of the band edges with spin–orbit coupling (methods run: r²SCAN+SOC) used 96 vCPU-seconds.", "A calculation may also rest on runs that weren't added for it."]}}